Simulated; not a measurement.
{"film": "amorphous In–Ga oxide (In:Ga = 1:1)", "defect": "a doubly ionised oxygen vacancy", "series": "Oxygen vacancies in whole cells of amorphous In–Ga–Zn oxides, from film to film", "method": "Plane-wave PAW DFT in our DFT code, at the one k-point (¼, ¼, ¼) and at the film's own fixed lattice. r²SCAN found the structures, with the middle of a smooth cutoff at 330 eV in the searches and then at 540 eV. HSE06, DD-PBE0 and HISS are single points at those structures, at 510 eV. DD-PBE0 has 1/ε∞ = 0.275 of exact exchange, by the film's calculated ε∞, and HISS is a double range-separated hybrid. An even number of electrons was relaxed without spin, and then tested for a lower magnetic state in r²SCAN, but not in the hybrids. \"HSE06, relaxed\" has each structure converged again in HSE06. The search alone was at the k-point (½, ½, ½). A site is named by the metals about its O in the perfect film. A vacancy's site is the O's place that is left over when all O are matched to those by the least movement. The vacancy was relaxed at every O, and again with each near O halfway into it. Further starts came from a learned potential, which relaxed nine hard shakes at every O, and annealed the 16 lowest sites for 16 ps at up to 900 K. The neutral vacancy was relaxed at every O and about the lowest ionised forms, with metals drawn together, but had no anneal of its own, which may raise the level. A neutral form counts only if it keeps its electrons, though one that gives them to the conduction band may lie lower. A minimum or a hop wasn't kept if its atoms that move over 0.5 Å (16 or more, for a neutral form) form a chain across the cell, and so join their own images. A glass can relax for good when it's disturbed. So at low or limiting minima the defect was undone and the film relaxed, and any gain of over 0.05 eV was added back there, and at each minimum that is nearer to that film than to the first. That test can miss a gain, so a low site may still owe some of its depth to one. It can also find a gain that a form hadn't taken, which puts that form too high. A vacancy's O was put back in its own place and in other holes, 24 of them for the lowest sites. A minimum's chain across the cell was counted from the first film. But once the search had ended, up to two refused minima of charge +2 were tested further, if they lay over 0.05 eV under the lowest and had no chain as counted from a film that had relaxed for good. Each was kept if it stayed that low after more tests for a gain, and also after allowing for its change against plain vacancies in a cell four times as large. A gain that those tests found was also added back at any kept minimum that is nearer to its film than to every earlier one. The table's energies are r²SCAN single points at 540 eV on the search's structures. An O's lowest minimum may also be one that the search for hops came upon, and the low sites were searched hardest. The cell's lowest were relaxed again at 540 eV. A linear fit of ours, of the hybrids' energies to interatomic distances, then picked any further minima of charge +2 that a hybrid might put under the lowest, and up to three of those were converged too. One was passed over if it lay in another relaxed film, or if its own or a neighbour's undoing showed a gain in r²SCAN, or by that fit one of over half its depth in a hybrid. No value is the fit's. A formation energy has the Fermi level at the same method's conduction edge, with the atoms at rest, counts O from ½O₂ and H from ½H₂, and has Kumagai and Oba's correction for a charge's images, as the mean over the cell's converged structures at that charge. The level is the Fermi level at which the lowest forms that were found at the two charges tie, wherever they lie in the cell. It's counted from that edge, so one in the gap is negative. Lengths, charges and harmonic wavenumbers are r²SCAN's. In, Ga and Zn count as bonded to O within 2.65, 2.35 and 2.5 Å, and to H within 2.45, 2.2 and 2.25. A bond to O is broken or made if it passes that by 0.15 Å on both sides.", "film's_making": "The film is modelled by 8 cubic, periodic and stoichiometric cells of 180 atoms, with no surface and no hydrogen of their own. A learned potential cooled each from a melt, at 10 K/ps from 1,900 to 700 K, at no pressure. r²SCAN relaxed the cells to zero pressure, though a cube keeps a shear stress of about 1 GPa, and aged them: it put a vacancy (neutral, and +2) or a proton at each O, or a hydride beside each metal atom, relaxed, undid that and relaxed again, and kept any form that was over 0.04 eV lower with no O–O or metal–metal bond. A wider search can still find lower ones. A sputtered or ALD film isn't made so, and its structure may differ.", "known_errors": "In six cells of different compositions, r²SCAN's search for the ionised vacancy went on with more starts at every O, about 65% more hops and a longer anneal at 1,000 K, which lowered the lowest site in two, by 0.05 and 0.15 eV (2 and 10% of the long-range barrier). None of those cells was of lowered density. A minimum that is nearer to several relaxed films than to the first takes the greatest of their gains, which may be too much. At the search's own sites every method takes r²SCAN's gain, which the lowest has in about a third of the cells. Some of a site's depth in a hybrid may be a gain of the film's that r²SCAN lacks. The remaining tests were of defects at single sites in such films. Forms in five compositions were relaxed again in cells eight times as large, in r²SCAN at the lower cutoff and with no new search. Some bare vacancies then gave their electrons to the band, and fell by 0.4 to 1.5 eV (30% of r²SCAN's gap or more), so the small cell can hold forms that a film wouldn't. They were all three neutral ones whose filled level lay within 0.3 eV of the conduction edge, three of 13 from there to 0.7, and seven of nine at +1 within 0.6, but none of 13 deeper forms. With electrons kept at the defect, 39 levels moved by 0.05 eV (root mean square; 4% of that gap), and 81 formation energies by 0.06, but 20 others, in which more than five atoms move over 0.5 Å, by 0.18 (15%). At the same structures, 16 r²SCAN levels differed in VASP by 0.04 eV, and 40 formation energies by 0.07 (root mean squares; 3 and 5% of the gap). From each method's conduction edge, 29 levels lay on average 0.57 eV higher in r²SCAN than in the RPA with G₀W₀'s edge, and 0.40 higher in HSE06 (19 and 14% of G₀W₀'s gap). DD-PBE0's and HISS's differed from the RPA's by 2 and 5% of it (root mean squares), though their gaps are 17% wider.", "lab_check": "We found no measured thermodynamic level or formation energy of this defect in an amorphous film, so those and their trends with composition are unchecked. In crystalline ZnO, each method makes the vacancy deep, with no stable +1 charge, as is observed. Its filled level's depth there was 32% (1.0 eV) less than its absorption peak's energy in HSE06, which misses our bar of 0.8 eV, and 9 to 11% less in DD-PBE0 and HISS. With no bar set, 53 neutral vacancies' filled levels in amorphous InGaZnO₄ were compared with the mean optical depths of states in two sorts of transistor, which were put down to vacancies only by comparison with DFT. On average HSE06's were 17 and 31% too shallow, DD-PBE0's 36 and 13% too deep, and HISS's within 15%. HSE06's gap of amorphous InGaZnO₄ is 21% under measured ones, and DD-PBE0's and HISS's are 8 to 9% over.", "cell": {"name": "cell 7", "atoms": "In36 Ga36 O108", "side_Å": 13.26, "film's_density_g/cm³": 6.02, "defects_per_cm³": "4e+20"}, "table_in_r²SCAN": {"columns": "the O that was taken out and its metals; after a plain relaxation, the O whose place is vacant, the furthest move of an atom in Å and the energy; and the energy of the lowest minimum that was found with the first O's place vacant. Energies are in eV, over the table's lowest.", "rows": ["72 In2Ga2 110 1.9 0.95 1.52", "73 In2Ga 73 0.5 1.70 1.20", "74 In3Ga 74 0.9 2.23 2.23", "75 In2Ga 120 2.2 1.14 1.69", "76 Ga3 82 2.2 0.35 none", "77 In2Ga2 77 0.8 2.69 2.09", "78 In3 78 0.5 1.80 1.80", "79 In2Ga2 79 1.0 2.92 2.92", "80 In3Ga 80 1.0 1.14 1.14", "81 In2Ga 81 1.4 1.10 0.93", "82 In2Ga 82 1.0 0.39 0.32", "83 InGa2 73 1.6 1.20 1.86", "84 In3 84 0.6 2.23 1.92", "85 In2Ga 85 0.9 1.19 1.04", "86 In2Ga 86 0.9 2.72 2.72", "87 InGa2 87 1.0 2.57 2.48", "88 In2Ga 88 0.9 2.27 2.27", "89 InGa2 89 1.0 1.86 1.86", "90 InGa2 90 1.1 2.59 2.59", "91 In2Ga 91 1.1 2.39 1.81", "92 In3Ga 92 1.4 2.40 2.40", "93 In3 93 0.8 2.13 1.96", "94 InGa2 94 0.8 1.34 1.34", "95 InGa2 95 0.8 2.70 2.59", "96 In2Ga 96 0.5 1.30 1.23", "97 In3 97 0.8 0.83 0.78", "98 InGa2 98 1.0 1.39 1.39", "99 Ga3 99 1.1 1.17 1.17", "100 InGa2 100 1.2 1.87 1.87", "101 In3Ga 113 1.8 0.76 1.15", "102 In2Ga2 102 0.8 2.64 2.33", "103 In2Ga 103 0.9 1.73 1.73", "104 Ga3 104 1.0 0.26 0.00", "105 In2Ga2 105 1.3 2.32 1.34", "106 In2Ga 106 1.2 2.57 2.57", "107 In2Ga 168 1.8 0.21 0.61", "108 In2Ga 178 2.8 1.13 none", "109 InGa2 109 1.3 1.31 1.31", "110 InGa2 110 1.1 0.99 0.82", "111 In2Ga 113 2.9 0.29 2.08", "112 In3Ga 110 2.8 0.95 2.67", "113 In2Ga2 113 0.7 0.31 0.16", "114 In4 114 1.2 1.28 1.28", "115 In4 115 0.5 1.99 1.86", "116 Ga3 116 1.0 2.11 1.91", "117 InGa2 117 1.0 2.83 2.83", "118 In2Ga 118 0.9 0.49 0.23", "119 InGa2 119 0.6 2.32 1.95", "120 In3Ga 120 1.3 1.14 0.61", "121 In2Ga2 121 0.9 2.32 2.32", "122 InGa2 122 0.8 2.99 2.99", "123 InGa2 123 1.1 2.15 2.15", "124 InGa2 178 2.9 1.13 none", "125 Ga3 125 0.7 1.05 0.80", "126 In2Ga 80 1.5 1.31 none", "127 In3 127 0.4 1.39 1.32", "128 InGa2 128 1.7 0.96 0.32", "129 In3Ga 129 1.1 2.13 2.13", "130 In2Ga 130 0.7 3.51 3.51", "131 In3 131 1.0 1.60 0.83", "132 In2Ga2 132 0.9 0.32 0.32", "133 In3Ga 133 1.1 1.42 1.42", "134 Ga3 134 0.8 2.04 1.88", "136 InGa2 136 1.0 1.51 1.44", "137 In3Ga 162 2.7 1.91 2.27", "138 In2Ga 138 1.0 1.81 1.00", "139 InGa2 139 1.1 2.44 2.01", "140 In2Ga 140 1.1 0.95 0.43", "141 InGa2 178 1.8 1.13 none", "142 In2Ga 142 0.9 0.78 0.74", "143 InGa2 143 1.0 1.37 1.37", "144 In2Ga 132 1.7 1.18 none", "145 In2Ga 145 0.7 1.26 1.18", "146 In2Ga 146 0.9 1.40 1.37", "147 In2Ga 147 1.2 3.07 3.02", "148 InGa2 148 0.6 1.12 1.12", "149 InGa2 149 1.2 2.04 2.02", "150 InGa2 150 0.9 2.24 1.97", "151 In3 151 1.3 1.15 1.04", "152 Ga3 152 1.0 1.27 1.24", "153 InGa2 104 1.9 0.67 none", "154 In2Ga 154 0.7 2.00 1.43", "155 In3Ga 155 1.0 1.51 1.51", "156 In2Ga 156 1.3 1.97 1.97", "157 In2Ga 157 1.6 2.12 2.12", "158 In3Ga 158 0.7 2.45 1.34", "159 InGa2 159 1.0 0.89 0.35", "160 In4 160 0.5 3.35 3.35", "161 In2Ga 161 1.0 1.16 0.58", "162 In2Ga2 97 2.4 0.83 1.91", "163 InGa3 113 2.5 0.31 1.65", "164 Ga3 164 1.3 3.87 3.87", "165 In3Ga 165 0.6 2.73 2.39", "166 Ga3 166 0.8 1.60 1.60", "167 In2Ga 167 0.7 0.75 0.57", "168 InGa2 168 1.0 0.21 0.06", "169 In3Ga 169 1.1 1.89 0.22", "170 In4 170 0.7 1.45 1.32", "171 In2Ga 171 1.6 2.40 2.40", "172 In3Ga 172 0.9 1.63 1.63", "173 In3 173 0.7 1.75 1.73", "174 In2Ga2 174 1.4 1.78 1.24", "175 InGa2 175 0.9 2.87 1.22", "176 In2Ga 176 1.1 2.41 2.41", "177 InGa2 97 2.7 0.83 2.83", "178 InGa2 178 1.0 1.49 1.13", "179 In2Ga 179 1.6 1.90 1.49"], "after_a_plain_relaxation": {"mean_eV": 1.64, "standard_deviation_eV": 0.79, "mean_by_metals_eV": {"Ga3": "1.53 at 9 sites", "In2Ga": "1.58 at 32 sites", "In3": "1.61 at 8 sites", "InGa2": "1.69 at 29 sites", "In2Ga2": "1.71 at 10 sites", "In3Ga": "1.74 at 14 sites", "In4": "2.02 at 4 sites"}}}, "O_whose_plain_relaxation_failed_or_spanned_the_cell": {"In2Ga": 1}, "cell's_gap_eV": {"r²SCAN": 1.74, "HSE06": 2.77, "DD-PBE0": 3.71, "HISS": 3.72, "HSE06, relaxed": 2.83}, "lowest_at_charge_+2": [{"site": "O 104 (Ga3)", "its_metals_in_the_perfect_film_(and_how_many_O_each_has)": "Ga at 1.84 Å (4 O), Ga at 1.87 Å (4 O), Ga at 2.27 Å (5 O)", "film's_change": {"furthest_move": "O by 1.76 Å", "move_over_0.5_Å": "7 O and 4 Ga", "bonds_broken": "3 In–O and 3 Ga–O", "bonds_made": "1 In–O and 6 Ga–O"}, "atoms_within_3.5_Å_xyz": "O -0.15 0.88 -1.39; Ga -1.12 1.43 0.17; Ga 0.07 -0.72 -2.25; O 1.97 0.60 1.29; O 1.64 -1.27 -1.38; Ga 2.51 0.15 -0.42; O -1.34 1.00 1.95; O 0.18 -2.58 0.80; O -1.28 -1.80 -1.70; Ga -1.46 -2.50 0.06; O -0.02 2.97 0.17; O -2.69 1.35 -0.77; O -2.75 -1.49 0.81; O 2.38 1.80 -1.25; Ga 0.69 2.56 -1.99; Ga 1.76 -2.87 -0.23; Ga 2.17 -0.84 2.54", "formation_energy_eV": {"r²SCAN": 1.8, "HSE06": 1.98, "DD-PBE0": 2.79, "HISS": 2.9, "HSE06, relaxed": 2.03}, "notes": ["Here or in a minimum beside it the film itself has relaxed for good, for which 0.21 eV, from the search, was added to every method's energy."]}, {"site": "O 168 (InGa2)", "its_metals_in_the_perfect_film_(and_how_many_O_each_has)": "Ga at 1.91 Å (4 O), Ga at 1.97 Å (5 O), In at 2.11 Å (5 O)", "film's_change": {"furthest_move": "O by 1.83 Å", "move_over_0.5_Å": "4 O, 4 Ga and 1 In", "bonds_broken": "3 In–O and 2 Ga–O", "bonds_made": "2 In–O and 5 Ga–O"}, "atoms_within_3.5_Å_xyz": "O 1.08 1.11 0.58; Ga 0.78 -0.54 1.59; O -0.07 -2.07 0.79; Ga 1.94 1.09 -1.07; O -0.92 -0.13 2.62; O 1.81 -0.52 -2.06; In -0.60 -2.41 -1.29; O 2.56 -1.01 1.00; O -0.69 -0.95 -2.77; O -2.98 0.11 0.58; Ga -2.17 1.06 1.90; O -1.30 2.62 1.47; In 0.85 3.01 1.52", "formation_energy_eV": {"r²SCAN": 1.86, "HSE06": 2.08, "DD-PBE0": 2.89, "HISS": 3.01, "HSE06, relaxed": 2.13}}, {"site": "O 168 (InGa2)", "its_metals_in_the_perfect_film_(and_how_many_O_each_has)": "Ga at 1.91 Å (4 O), Ga at 1.97 Å (5 O), In at 2.11 Å (5 O)", "film's_change": {"furthest_move": "O by 1.87 Å", "move_over_0.5_Å": "6 O, 4 Ga and 1 In", "bonds_broken": "4 In–O and 2 Ga–O", "bonds_made": "3 In–O and 5 Ga–O"}, "atoms_within_3.5_Å_xyz": "O 1.03 1.10 0.61; Ga 0.73 -0.55 1.61; O -0.17 -2.08 0.82; Ga 1.89 1.10 -1.05; O 1.72 -0.42 -2.13; In -0.67 -2.44 -1.27; O -0.96 -0.15 2.66; O 2.49 -1.04 1.00; O -0.76 -0.98 -2.74; O -3.02 0.07 0.62; Ga -2.21 1.04 1.95; O -1.34 2.58 1.52; In 0.83 3.00 1.54", "formation_energy_eV": {"r²SCAN": 1.9, "HSE06": 2.08, "DD-PBE0": 2.88, "HISS": 2.94, "HSE06, relaxed": 2.13}}, {"site": "O 159 (InGa2)", "its_metals_in_the_perfect_film_(and_how_many_O_each_has)": "Ga at 1.84 Å (4 O), Ga at 1.89 Å (5 O), In at 2.18 Å (6 O)", "film's_change": {"furthest_move": "O by 1.54 Å", "move_over_0.5_Å": "6 O, 4 Ga and 1 In", "bonds_broken": "4 In–O and 3 Ga–O", "bonds_made": "3 In–O and 2 Ga–O"}, "atoms_within_3.5_Å_xyz": "O 1.71 0.83 -0.02; Ga 0.69 1.81 1.10; O -1.80 -0.47 -1.31; In 2.06 -1.01 -0.82; O -0.95 1.39 1.85; Ga -2.16 -1.28 0.28; O 0.60 -1.89 -2.00; O -1.42 -1.65 1.91; Ga -0.72 -0.84 -2.77; O 1.84 -2.26 0.80; O 0.03 0.82 -3.15; O 0.41 3.34 0.00", "formation_energy_eV": {"r²SCAN": 2.25, "HSE06": 2.18, "DD-PBE0": 2.93, "HISS": 2.71, "HSE06, relaxed": 2.22}, "notes": ["The fit picked this site."]}], "lowest_at_charge_0,_from_228_starts": [{"site": "O 97 (In3)", "trapped_electrons": {"of_the_highest_filled_level": "In with 3 O has 24% (and gains 0.66 e), In with 4 O has 15% (and gains 0.41 e)", "closest_of_those_metals": "In–In at 2.77 Å, against 3.25 in the perfect film"}, "film's_change": {"furthest_move": "In by 0.42 Å"}, "atoms_within_3.5_Å_xyz": "In 0.93 -0.67 -1.19; In 1.28 0.97 1.01; O -2.22 -0.56 0.26; In -1.91 1.47 0.48; O -0.59 1.29 2.15; O -0.42 2.72 -0.41; O 2.15 1.70 -0.90; O 0.41 0.78 -2.79; O -0.31 -2.19 -2.01; Ga 0.75 2.38 -1.87; O 1.64 -0.27 2.69; O -2.80 1.37 -1.54", "formation_energy_eV": {"r²SCAN": 2.48, "HSE06": 2.28, "DD-PBE0": 2.34, "HISS": 2.72, "HSE06, relaxed": 2.28}}, {"site": "O 145 (In2Ga)", "trapped_electrons": {"of_the_highest_filled_level": "In with 5 O has 22% (and gains 0.65 e), In with 5 O has 14% (and gains 0.38 e)", "closest_of_those_metals": "In–In at 2.83 Å, against 3.29 in the perfect film"}, "film's_change": {"furthest_move": "O by 0.67 Å", "move_over_0.5_Å": "1 O", "bonds_broken": "1 In–O", "bonds_made": "1 Ga–O"}, "atoms_within_3.5_Å_xyz": "In 1.20 0.10 1.12; In -0.29 -1.83 -0.31; Ga -1.81 0.56 0.98; O -2.19 -0.90 -0.13; O -0.57 0.83 2.36; O -1.66 2.10 -0.12; O 0.32 -1.16 -2.48; O 2.80 -0.43 -0.87; O 1.77 -2.41 0.74; Ga 2.00 -0.39 -2.54; O 2.59 1.83 0.76; O -0.77 1.65 -2.71", "formation_energy_eV": {"r²SCAN": 2.7, "HSE06": 2.48, "DD-PBE0": 2.55, "HISS": 2.91, "HSE06, relaxed": 2.47}}], "level_(+2/0)_from_the_conduction_edge_eV": {"r²SCAN": 0.34, "HSE06": 0.15, "DD-PBE0": -0.23, "HISS": 0.0, "HSE06, relaxed": 0.12}, "methods_agree_on_its_sign": false, "notes": ["In the search, the defect was undone at 41 minima of charge +2, and gains of up to 0.21 eV were added back at 3 of all 618.", "Of the minima that the fit picked, 2 were converged and kept."], "run_times": ["rough r²SCAN relaxations of a search, in our DFT code, 104 runs (179 to 180 atoms): 55 to 1,936 s each on 8 vCPUs (AMD EPYC, Intel Xeon).", "relaxations with a learned potential, and not DFT, 2 runs (179 atoms): 98 to 107 s each on one shared H100.", "anneals by molecular dynamics, and relaxations with a learned potential, and not DFT, 2 runs (179 atoms): 253 to 290 s each on one shared H100.", "r²SCAN single points at the search's sites, with the search for lower states, in our DFT code, 7 runs (179 atoms): 69 to 118 s each on one H200.", "rough r²SCAN relaxations of a search, in our DFT code, 29 runs (179 atoms): 16 to 65 s each on one H200.", "r²SCAN relaxation and single point, in our DFT code, 8 runs (179 to 180 atoms): 12 to 17 s each on one H200.", "single points in HSE06, DD-PBE0, HISS, with the search for lower states, in our DFT code, 9 runs (179 to 180 atoms): 40 to 71 s each on one H200.", "HSE06 relaxation and single point, in our DFT code, 8 runs (179 to 180 atoms): 21 to 29 s each on one H200.", "single points in r²SCAN, HSE06, DD-PBE0, HISS, with the search for lower states, in our DFT code (180 atoms): 165 s on one H100.", "single points in HSE06, with the search for lower states, in our DFT code (180 atoms): 39 s on one H200.", "the whole cell's rough r²SCAN force constants, by finite differences, in our DFT code, 6 runs (179 atoms): 122 to 163 s each on one H200.", "r²SCAN saddle search and single point, in our DFT code (179 atoms): 15 s on one H200.", "HSE06 saddle search and single point, in our DFT code (179 atoms): 31 s on one H200.", "the molecule O₂ in each method, in our DFT code (2 atoms): 256 s on 8 vCPUs (AMD EPYC).", "r²SCAN relaxation and single point, in our DFT code, 2 runs (179 atoms): 183 to 200 s each on 8 vCPUs (AMD EPYC).", "single points in HSE06, DD-PBE0, HISS, with the search for lower states, in our DFT code, 2 runs (179 atoms): 40 to 53 s each on one H100.", "HSE06 relaxation and single point, in our DFT code, 2 runs (179 atoms): 22 to 25 s each on one H100.", "the whole cell's rough r²SCAN force constants, by finite differences, in our DFT code, 2 runs (179 atoms): 134 to 154 s each on one H100."]}